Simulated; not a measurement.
{"formula": "Li2V6O13", "space_group": "C2/m", "property": "magnetic ordering temperature, exchange couplings and magnons", "method": {"name": "r²SCAN linear response, with a classical Monte Carlo", "program": "The DFT code and UppASD 6.0.2"}, "notes": ["These values belong to the calculated collinear order, which may well not be the real one, and another order would have others.", "The spins are turned slightly, with all the electrons free to relax, and the energy is mapped on E = −Σ J e·e over pairs of unit vectors, so a positive J favours parallel spins.", "The response leaves out the U with which the crystal was relaxed.", "The Curie–Weiss temperature is much rougher than an ordering temperature, and can have the wrong sign where couplings compete.", "A coupling's neighbours are the number of such pairs that an atom of its first site has, on average.", "An element's sites are numbered as they come in the structure.", "The remaining notes are on the crystal's structure and ground state.", "r²SCAN+U can choose the wrong magnetic order, or give one to a crystal that really has none.", "A U can give moments to a compound with one d electron that really has none, as it does the metal SrVO₃, and VO₂, whose ions really pair."], "caution": "Some of these results are doubtful; see the notes after them.", "structure": {"cell": {"a": 11.85, "b": 3.642, "c": 10.996, "beta": 100.36}, "sites": [["Li", "4i", 0.4048, 0, 0.857], ["V", "4i", 0.0921, 0, 0.6063], ["V", "4i", 0.1445, 0, 0.9514], ["V", "4i", 0.2047, 0, 0.3609], ["O", "2a", 0, 0, 0], ["O", "4i", 0.0689, 0, 0.4285], ["O", "4i", 0.1115, 0, 0.8005], ["O", "4i", 0.1541, 0, 0.2114], ["O", "4i", 0.261, 0, 0.5963], ["O", "4i", 0.3186, 0, 0.9929], ["O", "4i", 0.3751, 0, 0.3739]], "relaxed_in": "r²SCAN+U (U = 1 eV on V)", "starting_structure": "a measured one from the Crystallography Open Database"}, "values": {"curie_temperature_K": 147, "mean_field_temperature_K": 387, "curie_weiss_temperature_K": 356, "model_keeps_the_order": true, "magnon_bandwidth_meV": 306, "spin_wave_stiffness_meV_Å2": 137, "exchange_stiffness_pJ_per_m": 1.4, "mean_spins_with_what_they_induce_μB": {"V1": 1.38, "V2": 0.81, "V3": 0.81}, "chief_couplings": [{"pair": "V1–V1", "distance_Å": 2.9, "neighbours": 1, "J_meV": 24.6}, {"pair": "V1–V1", "distance_Å": 3.64, "neighbours": 2, "J_meV": 19.2}, {"pair": "V1–V1", "distance_Å": 4.65, "neighbours": 2, "J_meV": 3.2}, {"pair": "V1–V3", "distance_Å": 2.99, "neighbours": 2, "J_meV": 1.4}, {"pair": "V1–V3", "distance_Å": 3.22, "neighbours": 1, "J_meV": 13.0}, {"pair": "V1–V3", "distance_Å": 3.6, "neighbours": 1, "J_meV": 37.8}, {"pair": "V2–V2", "distance_Å": 3.12, "neighbours": 2, "J_meV": 5.7}, {"pair": "V3–V3", "distance_Å": 3.56, "neighbours": 2, "J_meV": -0.02}, {"pair": "V1–V2", "distance_Å": 3.73, "neighbours": 1, "J_meV": 16.7}]}, "ground_state": {"method": "r²SCAN+U", "program": "dft", "energy_above_hull_meV_per_atom": 53, "magnetic_order": "ferromagnetic", "kind_of_order_is_decided_in_this_method": false}, "notes_on_the_results": {"notes": ["An oxide or a halide without a gap is often a false metal, whose couplings can be far from the real crystal's.", "In this calculation it is a metal.", "All of one atom's couplings add up to: V1 +139, V2 +31.7, V3 +52.5 meV. The model fades them out between 12 and 24 Å, and each sum is of the faded ones, though the chief couplings are given whole.", "In the model this order is stable against every small turn, so no spiral, canting or other order lies lower.", "Pairs with the small moments of V2 and V3 carry 73% of the couplings. Such moments change their size as they turn, which the model leaves out, so the temperatures are rough.", "The magnons are from linear spin-wave theory without anisotropy. Their stiffness is the geometric mean of three principal values that run from 80 to 190 meV Å². The higher magnons would be broadened by the electrons' spin flips.", "The response is on a k-mesh of 480 points, with a smearing of 0.1 eV.", "A metal's distant couplings converge slowly. In our test on 142 metals of up to 16 atoms, by the force theorem, a k-mesh 1.5 times as fine, with the couplings faded out by 36 Å, changed the mean-field temperature by a median 1%. It changed those stiffnesses and magnon speeds that we would give as values by a median 3%, and one in ten by over 14%, and it reversed the order's stability against small turns in 9 of the metals.", "The remaining notes are on the crystal's structure and ground state.", "The magnetic order is undecided, since the lowest states are too close to rank with confidence.", "The crystal comes out as a metal with its U, which suits insulators: a U favours moments, and an order of charges or orbitals that would open a gap can be missed."]}, "run_times": {"this_property": ["r²SCAN single point (21 atoms, 80 k-points, spin-polarised, light settings): 12 s on 16 vCPUs (AMD EPYC).", "r²SCAN single point with exchange couplings (21 atoms, 480 k-points, spin-polarised): 14 min on 16 vCPUs (Intel Xeon).", "UppASD, classical Heisenberg Monte Carlo temperature scan with the model's ground state and spin waves (6 spins and 4,450 couplings per cell, supercells of some thousands of spins): 3.2 min on 2 vCPUs (AMD EPYC).", "Together these used 3.8 vCPU-hours."]}}